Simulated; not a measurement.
{"formula": "CoSnGe", "space_group": "F-43m", "property": "Mössbauer parameters", "of": {"nucleus": "119Sn"}, "method": {"name": "r²SCAN", "program": "dft", "known_error": "In our tests its isomer shifts missed 27 measured ones by 0.12 mm/s on average, and its splittings were typically a quarter off, and too large for tin(II)."}, "notes": ["The parameters are for atoms at rest. Velocities are for the γ ray of 23.87 keV.", "The isomer shift is against CaSnO₃ or SnO₂, from the density at the nucleus by a straight line that is fitted to the measured shifts of 27 sites. How well it ranks similar crystals hasn't been tested.", "The values leave out spin–orbit coupling.", "The remaining notes are on the crystal's structure and ground state.", "r²SCAN puts the magnetic metals Cr, Fe and Co too low in energy beside many of their compounds, so one that has been made can seem unstable, most of all where that element is among its competing phases. r²SCAN puts grey tin, the reference for Sn, about 0.1 eV per atom too far below white tin, the metal (against the real difference in Mehl et al., arXiv:2010.07168). So a metal's formation energy can be about 0.1 eV too high for each Sn atom, as our fit to measured intermetallics also finds, with a wide scatter. That changes its energy above the hull only where elemental Sn is a competing phase."], "values": {"sites": {"Sn": {"isomer_shift_mm_per_s": 1.72, "quadrupole_splitting_mm_per_s": 0}}}, "structure": {"cell": {"a": 5.891}, "sites": [["Co", "4a", 0, 0, 0], ["Sn", "4c", 0.25, 0.25, 0.25], ["Ge", "4d", 0.75, 0.75, 0.75]], "relaxed_in": "r²SCAN", "starting_structure": "a calculated one from the Alexandria database"}, "ground_state": {"method": "r²SCAN", "program": "dft", "energy_above_hull_meV_per_atom": 145, "magnetic_order": "none"}, "notes_on_the_results": {"notes": ["By Löwdin's projections, Sn's valence shell holds 1.35 s and 2.55 p electrons. These counts move charge from anions to cations, so they compare only between sites with like neighbours, and to about 0.03 electron. In a few test crystals an s electron was worth about +3.6 mm/s of shift, and a p electron −0.4."]}, "run_times": {"this_property": ["r²SCAN single point with electric field gradients, 2 runs (3 atoms): 12 s (20×20×20 k-mesh) and 27 s (27×27×27 k-mesh) on 4 vCPUs (AMD EPYC).", "r²SCAN single point (3 atoms, 16×16×16 k-mesh): 10 s on 4 vCPUs (AMD EPYC).", "Together these used 3.3 vCPU-minutes."]}}